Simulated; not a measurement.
{"title": "A matched pair for the selective deposition of Ru: Ru(EtCp)(dmpd), with SiMe₂(NMe₂)₂ as the inhibitor, on Ru(0001) and on SiO₂", "precursor": "Ru(EtCp)(dmpd) [(2,4-dimethylpentadienyl)(ethylcyclopentadienyl)ruthenium]", "inhibitor": "SiMe₂(NMe₂)₂ [bis(dimethylamino)dimethylsilane]", "co-reactant": "H₂ [hydrogen]", "series": ["Selective deposition: each precursor, after SiMe₂(NMe₂)₂ [bis(dimethylamino)dimethylsilane], on two surfaces. The first is bare Ru(0001), and the second is amorphous SiO₂ with 4.1 OH per nm²", "Selective deposition: Ru(EtCp)(dmpd) [(2,4-dimethylpentadienyl)(ethylcyclopentadienyl)ruthenium], after each inhibitor, on two surfaces. The first is bare Ru(0001), and the second is amorphous SiO₂ with 4.1 OH per nm²"], "method": "Plane-wave PAW DFT, on periodic slabs. Learned potentials quenched any glass and proposed the poses and paths, and r²SCAN+rVV10 refined the lowest, so it gives the structures, bond lengths and charges. The other functionals' energies are single points on those structures, with hybrids only where the slab has a gap. A lower pose or path may exist, and only a few sorts of first reaction were searched. On a layer those were up to three sorts at what is left of the surface, and one attack on the inhibitor.", "known_errors": "Such calculations failed our test of whether they predict a measured selectivity. A kinetic rule, which we fixed beforehand, turned their energies into a call of growth on one surface, on the other, or with no selectivity. It was right for 22 of 50 published cases (44%), where always saying “no selectivity” is right for 25. Of the 25 selective cases it got 6 and had 3 backwards, and it called 9 of the other 25 selective. Where all the functionals agreed it was right for 19 of 38. On 24 further cases it got 11, as does that same guess. This tests the slabs, the energies and that rule together, and says nothing of any one energy's accuracy. The simpler comparisons of rates that are given here weren't tested themselves, and neither they nor the methods' agreement should be read as a forecast of whether or where a film grows. Each surface is one small, ideal patch, which is taken to stay as it is. A rate is that of the most reactive site that was found, however scarce, so a face with few such sites can seem as reactive as one with many. Steps, grain boundaries, dirt, later reactions, the precursor's decomposition in the gas and the growth of nuclei are left out, so a ratio of first steps' rates isn't a film's selectivity. This method's transition states missed our check against measurements: r²SCAN+rVV10 put 18 of 19, mostly of small molecules on silicon and metals, lower against the gas than experiments do, and was off by 0.38 eV on average (76% of their mean size, or 3.7 decades in a rate at 250 °C), and rev-vdW-DF2 by 0.30 eV (59%). A second check judged r²SCAN+rVV10's mean errors by pass marks that we fixed beforehand. Its measurements are mostly of small molecules, and its desorptions mostly of weakly bound ones, near 200 K. The 55 free-energy barriers to desorption from metals were 22% off, mostly too high, which passes, but is no better than guessing one value for all (rev-vdW-DF2 was 30% off, mostly too low, and misses). Without Au and Ag r²SCAN+rVV10's error is 32%, which would miss. The 31 on bare oxides and graphite were 18% off, which passes (rev-vdW-DF2 was 29% off, and misses). The 20 prefactors of desorption were 1.5 decades off, mostly too high, which only just passes, but is no better than guessing one value for all. The 16 free-energy barriers to a first reaction on metals were 26% off, mostly too low, which misses (rev-vdW-DF2 was 26% off, mostly too low, and misses). The 14 free-energy barriers to a layer's decomposition on metals were 51% off, mostly too high, which misses, and is no better than guessing one value for all (rev-vdW-DF2 was 50% off, and misses). The worst was four times too high, in a perfect layer that left its fragments no free site, and 3 more layers gave no value. The 10 chances that a precursor reacts at a collision were 4.2 decades off, too high in 8, which misses, and is no better than guessing one value for all (rev-vdW-DF2 was 4.0 decades off, too high in 8, and misses). About half of those references are our estimates from the dose that saturates a face, whereas the calculation is for its best site. The 12 chances that H₂ or CH₄ reacts at a collision with a metal were 1.6 decades off, too high in 12, which passes (rev-vdW-DF2 was 1.0 decades off, too high in 10, and passes). The 43 full layers' densities were 27% off, which misses. On metals the outcome was right for 42 of 43 molecules that react on heating, and 18 of 27 that leave whole, which misses. Another 5 of its slowest cases hadn't ended. No rate was checked for a precursor of Mo, Ru or Hf, on a native oxide, or for any precursor on a layer. The SiO₂ slab isn't in its lowest form. The values here count from the slab as it was prepared, unless they say otherwise.", "definitions": "Energies are electronic ones, in eV, with no zero-point term. A binding energy, a top and a reaction energy count from the surface and the molecule apart, and are negative where they lie lower. A reaction's top is its highest saddle, or what stands in for one, and its products may lie higher still. Its barrier is that top above the whole molecule's bound state, as it's given. No barrier was searched between that state and the gas or a path's start, so the desorption barrier is taken as the binding's size. A reaction's values are those of the site where its path was followed, and its product may lie lower at another. A table of the fastest reaction's rates takes each method's own fastest at each temperature. But on a layer each reaction's way in from the gas was followed too, and gives the top where it's the harder step. A layer's loss counts from the intact layer, with any co-reactant apart. It's that of one of the better-held molecules, so a weaker one may go sooner, and the last ones later. A method that has no value for it is given r²SCAN+rVV10's in the fates. Those and the uptakes are a freshly dosed layer's, before any co-reactant. A star marks what is bound to the surface, and ·H a molecule or ligand that has taken up a hydrogen.", "rates": {"about": "Rates are by transition-state theory, from each named method's energies on r²SCAN+rVV10's structures, with a value for each temperature. The spread is the range of the methods' logarithms. rev-vdW-DF2 and optB88-vdW are close kin, so their agreement shows little. Gases are ideal, with their translation, rigid rotation, symmetry number and spin. Calculated vibrations are r²SCAN+rVV10's harmonic ones, of the whole molecule and of the surface's light atoms that it engages. A small imaginary one counts as real, and any under 50 cm⁻¹ is raised to that. Estimated vibrations come from a rule of ours, which turns a gas's rigid motions into soft vibrations and is fitted to calculated ones, so their prefactors are only typical ones. On 919 calculated states, most of them outside that fit, it misses the free energy's thermal part by 12% on average (about 13-fold in a rate at 280 °C), and by far more with bulky ligands, so it's shifted to match a like calculated state where there is one. For a bulky precursor that is bonded or reacting on an insulator's layer, that shift instead comes from fits of ours to how tightly its structure is held, made on about 4,000 calculated states. With each face left out in turn, they miss those states' thermal part by 5% on average (about threefold in a rate at 250 °C). They're less sure in the most crowded states, and at a top that is no saddle. On a conductor's layer the same fits are used, and are less sure, since they were made on insulators. They're corrected there by half of their mean miss on the clean face, for that precursor or else for others. Every site is taken to cover 0.2 nm², to match the calculated one, to ignore its neighbours and to trap each molecule that strikes it while it's empty. Desorption follows from that by detailed balance. “At once” marks a constant over kT/h, about 10¹³ s⁻¹, where this theory fails and no spread is given. A reaction's rate is how fast an unreacted site is converted for good, if that were its only reaction. A product can fall back until its by-product leaves, or until a further step uses it up, which is assumed to take a second. Only the time that a site spends unreacted is counted, so a rate can exceed that step's. A layer's group that leaves as a molecule counts as lost only once it's in the gas. An H atom that splits off an arriving molecule on a metal is assumed not to return. The rate includes the wait for a molecule, so it can't exceed the collisions, and methods that all reach that limit may still differ on the barrier. Tunnelling, other conformers and a weakly bound molecule's free gliding are left out, so the spread isn't the whole error. These are single steps on an ideal face, and not rates of growth.", "celsius": [150, 250, 350], "pressures_Pa": {"precursor": 10, "inhibitor": 100, "co-reactant": 100}}, "surfaces": {"Ru(0001)": {"is": "bare Ru(0001)", "work_function_eV": {"r²SCAN+rVV10": 5.15}}, "SiO₂": {"is": "amorphous SiO₂ with 4.1 OH per nm²", "note": "This is one patch of 1.5 nm² of one glass, whose sites differ from each other and from other patches'. It has strained small rings, and hollows about 5 Å deep.", "slab's_band_edges_from_the_vacuum_eV": {"r²SCAN+rVV10": {"highest_filled": -8.15, "lowest_empty": -1.93}, "HSE06-D3(BJ)": {"highest_filled": -9.09, "lowest_empty": -1.75}}}}, "precursor_on_the_clean_surfaces": {"Ru(0001)": {"cell": "1.01 nm², 64 atoms before the gas, 3×3 k-points and 510 eV", "doubts": ["Some of these results are doubtful; see the notes after them."], "whole_molecule": {"shortest_distances_Å": {"its Ru to the face's Ru": 2.6, "its C to the face's Ru": 2.1}, "its_most_stretched_bond": "Ru–C, by 100%", "bader_charge_of_the_bound_molecule_e": -0.73, "binding_energy_eV": {"r²SCAN+rVV10": -3.23, "rev-vdW-DF2": -2.71, "optB88-vdW": -2.52, "spread": "0.71 eV (22%)"}, "vibrations": "calculated", "desorption": {"log10_prefactor_per_second_at_250_C": 19.5, "log10_rate_constant_per_second": {"r²SCAN+rVV10": [-21.1, -13.4, -8.1], "rev-vdW-DF2": [-14.9, -8.3, -3.9], "optB88-vdW": [-12.7, -6.5, -2.3], "spread": [8.4, 6.9, 5.8]}}}, "fastest_reaction_by_r²SCAN+rVV10_at_250_C": {"equation": "Ru(EtCp)(dmpd) → C₁₄H₁₉Ru* + H*, by C–H scission", "doubts": ["Its top is the highest structure on the lowest way through all that DFT's search calculated, and may be no true saddle.", "Some of these results are doubtful; see the notes after them."], "sort": "scission of one of its C–H bonds", "lengths_at_its_top_Å": {"C–H, parting": 1.54}, "bader_charge_of_the_gas's_atoms_at_its_end_e": -1.09, "reaction_energy_eV": {"r²SCAN+rVV10": -3.53, "rev-vdW-DF2": -2.98, "optB88-vdW": -2.74, "spread": "0.79 eV (22%)"}, "vibrations": "calculated", "log10_prefactor_per_second_at_250_C": 13.0, "notes_on_the_results": {"doubts": ["An approximate top stands in for its transition state, so its rate is rough."]}}, "notes_on_the_results": {"doubts": ["The bound molecule comes within 2.5 Å of its periodic image, so its energy includes that contact.", "The bound molecule has a bond far longer than in the gas (Ru–C, by 100%), so it's only loosely called whole. Its binding, and the barriers that count from it, are those of a molecule that has already opened or partly come apart."]}}}, "inhibitor_on_the_clean_surfaces": {"Ru(0001)": {"cell": "1.01 nm², 64 atoms before the gas, 3×3 k-points and 510 eV", "whole_molecule": {"shortest_distances_Å": {"its N to the face's Ru": 2.3}, "its_most_stretched_bond": "Si–N, by 4%", "bader_charge_of_the_bound_molecule_e": 0.05, "binding_energy_eV": {"r²SCAN+rVV10": -2.08, "rev-vdW-DF2": -1.63, "optB88-vdW": -1.66, "spread": "0.45 eV (22%)"}, "vibrations": "calculated", "desorption": {"log10_prefactor_per_second_at_250_C": 20.5, "log10_rate_constant_per_second": {"r²SCAN+rVV10": [-3.6, 1.0, 4.1], "rev-vdW-DF2": [1.7, 5.3, 7.8], "optB88-vdW": [1.4, 5.0, 7.5], "spread": [5.3, 4.3, 3.7]}}}, "fastest_reaction_by_r²SCAN+rVV10_at_250_C": {"equation": "SiMe₂(NMe₂)₂ → C₆H₁₇N₂Si* + H*, by C–H scission", "doubts": ["Some of these results are doubtful; see the notes after them."], "sort": "scission of one of its C–H bonds", "lengths_at_its_top_Å": {"C–H, parting": 1.42}, "bader_charge_of_the_gas's_atoms_at_its_end_e": -0.55, "reaction_energy_eV": {"r²SCAN+rVV10": -2.75, "rev-vdW-DF2": -2.23, "optB88-vdW": -2.15, "spread": "0.60 eV (22%)"}, "vibrations": "calculated", "log10_prefactor_per_second_at_250_C": 12.3, "notes_on_the_results": {"doubts": ["Its reaction energy is that of a lower form of the product, to which no way was calculated."]}}, "other_reactions": [{"equation": "SiMe₂(NMe₂)₂ → SiMe₂(NMe₂)* + NMe₂*", "r²SCAN+rVV10": {"reaction_energy_eV": -2.41}, "notes_on_the_results": {"doubts": ["At 250 °C its product mostly falls back."]}}]}, "SiO₂": {"whole_molecule": {"shortest_distances_Å": {"its N to the face's H": 1.6}, "bader_charge_of_the_bound_molecule_e": 0.17, "binding_energy_eV": {"r²SCAN+rVV10": -1.3, "rev-vdW-DF2": -1.23, "optB88-vdW": -1.45, "HSE06-D3(BJ)": -1.28, "ωB97M-V": -1.21, "spread": "0.24 eV (18%)"}, "vibrations": "calculated", "desorption": {"log10_prefactor_per_second_at_250_C": 20.2, "log10_rate_constant_per_second": {"r²SCAN+rVV10": [5.7, 8.5, 10.3], "rev-vdW-DF2": [6.5, 9.1, 10.9], "optB88-vdW": [3.9, 7.0, 9.1], "HSE06-D3(BJ)": [5.9, 8.6, 10.4], "ωB97M-V": [6.7, 9.3, 11.0], "spread": [2.8, 2.3, 1.9]}}}, "fastest_reaction_by_r²SCAN+rVV10_at_250_C": {"equation": "O–H* + SiMe₂(NMe₂)₂ → O–SiMe₂(NMe₂)* + HNMe₂", "sort": "exchange of its NMe₂ with the face's O–H", "lengths_at_its_top_Å": {"O–H, parting": 1.95, "H–N, forming": 1.02, "Si–O, forming": 2.2}, "desorption_barrier_of_the_by_product_eV": {"r²SCAN+rVV10": 0.41, "rev-vdW-DF2": 0.37, "optB88-vdW": 0.54, "HSE06-D3(BJ)": 0.41, "ωB97M-V": 0.45, "spread": "0.17 eV (41%)"}, "vibrations": "calculated", "log10_prefactor_per_second_at_250_C": 11.3}}}, "inhibitor_layers": {"Ru(0001)": {"form": "a layer of SiC₆H₁₇N₂ from SiMe₂(NMe₂)₂, held by C–Ru and N–Ru bonds (SiMe₂(NMe₂)₂ → SiC₆H₁₇N₂* + ½ H₂)", "molecules_in_the_cell": 3, "molecules_per_nm2": 1.9, "height_Å": 5.5, "bonds_to_the_face": {"C–Ru": {"for_each_molecule": 1.7, "mean_Å": 2.22}, "N–Ru": {"for_each_molecule": 1.3, "mean_Å": 2.29}}, "share_of_the_face_hidden_from_above": 0.93, "widest_opening_from_above_Å": 1.3, "widest_opening_with_one_missing_Å": 5.4, "energy_of_adding_the_first_eV": {"r²SCAN+rVV10": -2.2, "rev-vdW-DF2": -1.79, "optB88-vdW": -1.77, "spread": "0.43 eV (20%)"}, "loss_by_heat": {"equation": "C₆H₁₇N₂Si* → CH₂* + C₅H₁₅N₂Si*", "doubts": ["Only the scission of one of each molecule's Si–C bonds was searched. Its other bonds may part far sooner.", "Some of these results are doubtful; see the notes after them."], "reaction_energy_eV": {"r²SCAN+rVV10": -0.59, "rev-vdW-DF2": -0.53, "optB88-vdW": -0.32, "spread": "0.27 eV (46%)"}, "vibrations": "calculated and estimated", "log10_rate_of_crossing_its_top_per_molecule_per_second": {"r²SCAN+rVV10": [10.8, 11.1, 11.4], "rev-vdW-DF2": [10.8, 11.2, 11.4], "optB88-vdW": [8.9, 9.6, 10.1], "spread": [1.9, 1.6, 1.3]}, "notes_on_the_results": {"doubts": ["By r²SCAN+rVV10 at 250 °C its product mostly falls back, so its rate of crossing is an upper limit on its decomposing by this path.", "In C₆H₁₇N₂Si* → CH₂* + C₅H₁₅N₂Si* nothing was followed to the gas. Its products were reached by no joined path, and may still lie far above their lowest places. So the molecule may decompose nearly as fast as it crosses that top.", "Its reaction energy is that of a lower form of the product, to which no way was calculated."]}}, "loss_by_H₂": {"equation": "C₆H₁₇N₂Si* + H₂ → SiMe₂(NMe₂)₂ + H*", "doubts": ["Some of these results are doubtful; see the notes after them."], "reaction_energy_with_the_by_product_in_the_gas_eV": {"r²SCAN+rVV10": 0.63, "rev-vdW-DF2": 0.38, "optB88-vdW": 0.56, "spread": "0.25 eV (40%)"}, "vibrations": "calculated", "log10_rate_per_molecule_per_second": {"r²SCAN+rVV10": [0.7, 1.6, 2.1], "rev-vdW-DF2": [0.1, 0.9, 1.4], "optB88-vdW": [-0.5, 0.5, 1.1], "spread": [1.2, 1.1, 1.0]}, "notes_on_the_results": {"doubts": ["The layer is crowded, in that its weakest molecule gains 1.4 eV less than a lone one in r²SCAN+rVV10. Any one molecule's loss can relieve that, so a fast loss may only thin the layer."]}}}, "SiO₂": {"form": "a layer of SiC₄H₁₂N from SiMe₂(NMe₂)₂, held by Si–O bonds, in place of some of the face's H (SiMe₂(NMe₂)₂ + H* → SiC₄H₁₂N* + C₂H₇N)", "molecules_in_the_cell": 3, "molecules_per_nm2": 2.1, "height_Å": 3.8, "bonds_to_the_face": {"Si–O": {"for_each_molecule": 1.0, "mean_Å": 1.68}}, "share_of_the_face_hidden_from_above": 0.74, "widest_opening_from_above_Å": 4.0, "widest_opening_with_one_missing_Å": 6.1, "face's_protons_left_in_the_cell": {"O–H": 3}, "energy_of_adding_the_first_eV": {"r²SCAN+rVV10": -1.47, "rev-vdW-DF2": -1.4, "optB88-vdW": -1.56, "HSE06-D3(BJ)": -1.49, "ωB97M-V": -1.41, "spread": "0.16 eV (11%)"}, "loss_by_heat": {"equation": "C₄H₁₂NOSi* + H* → C₄H₁₃NOSi", "doubts": ["Some of these results are doubtful; see the notes after them."], "reaction_energy_with_the_by_product_in_the_gas_eV": {"r²SCAN+rVV10": 2.52, "rev-vdW-DF2": 2.26, "optB88-vdW": 2.59, "HSE06-D3(BJ)": 2.54, "ωB97M-V": 2.56, "spread": "0.33 eV (13%)"}, "vibrations": "calculated", "log10_rate_per_molecule_per_second": {"r²SCAN+rVV10": [-11.2, -6.6, -3.4], "rev-vdW-DF2": [-9.2, -4.9, -2.0], "optB88-vdW": [-10.5, -5.7, -2.6], "HSE06-D3(BJ)": [-10.9, -6.3, -3.2], "ωB97M-V": [-10.9, -6.3, -3.2], "spread": [2.0, 1.7, 1.4]}, "notes_on_the_results": {"doubts": ["Another proposed path, which might be lower, came to nothing in DFT.", "A path with a saddle 0.22 eV lower was passed over, for its poorer product or its other stages.", "The layer is crowded, in that its weakest molecule gains 0.5 eV less than a lone one in r²SCAN+rVV10. Any one molecule's loss can relieve that, so a fast loss may only thin the layer."]}}, "loss_by_H₂": {"equation": "C₄H₁₂NSi* + H₂ → C₄H₁₃NSi + H*", "doubts": ["Some of these results are doubtful; see the notes after them."], "reaction_energy_with_the_by_product_in_the_gas_eV": {"r²SCAN+rVV10": 1.38, "rev-vdW-DF2": 1.21, "optB88-vdW": 1.52, "HSE06-D3(BJ)": 1.34, "ωB97M-V": 1.49, "spread": "0.31 eV (22%)"}, "vibrations": "calculated", "log10_rate_per_molecule_per_second": {"r²SCAN+rVV10": [-27.7, -21.8, -17.7], "rev-vdW-DF2": [-26.4, -20.7, -16.8], "optB88-vdW": [-27.9, -21.9, -17.8], "HSE06-D3(BJ)": [-27.3, -21.4, -17.4], "ωB97M-V": [-30.0, -23.6, -19.2], "spread": [3.6, 2.9, 2.4]}, "notes_on_the_results": {"doubts": ["The layer is crowded, in that its weakest molecule gains 0.5 eV less than a lone one in r²SCAN+rVV10. Any one molecule's loss can relieve that, so a fast loss may only thin the layer."]}}}}, "precursor_on_a_full_layer": {"Ru(0001)": {"note": "These take the layer as given, though r²SCAN+rVV10 doesn't show it to stay at 150 or 250 or 350 °C.", "cell": "1.57 nm², with 178 atoms in the slab and its layer, 2×2 k-points and a cutoff of 510 eV", "not_searched": ["The products of an attack at the N that anchors the inhibitor, with a ligand going to the face's Ru didn't keep their bonds as DFT relaxed them."], "whole_molecule": {"shortest_distances_Å": {"its C to an inhibitor's H": 2.63}, "height_of_its_Ru_above_the_undisturbed_layer's_highest_heavy_atom_Å": 1.7, "bader_charge_of_the_bound_molecule_e": 0.0, "binding_energy_eV": {"r²SCAN+rVV10": -0.82, "rev-vdW-DF2": -0.68, "optB88-vdW": -0.95, "spread": "0.27 eV (33%)"}, "vibrations": "estimated", "desorption": {"log10_prefactor_per_second_at_250_C": 18.9, "log10_rate_constant_per_second": {"r²SCAN+rVV10": [10.5, 12.1, "at once"], "rev-vdW-DF2": [12.2, "at once", "at once"], "optB88-vdW": [8.9, 10.8, 12.1], "spread": [3.3, null, null]}}}, "fastest_reaction_by_r²SCAN+rVV10_at_250_C": {"equation": "Ru(EtCp)(dmpd) → C₁₄H₁₉Ru* + H*, by C–H scission", "doubts": ["Some of these results are doubtful; see the notes after them."], "sort": "scission of one of its C–H bonds", "lengths_at_its_top_Å": {"C–H, parting": 1.54}, "reaction_energy_eV": {"r²SCAN+rVV10": -0.45, "rev-vdW-DF2": -0.18, "optB88-vdW": -0.42, "spread": "0.27 eV (60%)"}, "vibrations": "estimated", "log10_prefactor_per_second_at_250_C": 12.8, "notes_on_the_results": {"doubts": ["By r²SCAN+rVV10 at 250 °C its H could return within a second, so its rate holds only if that H is carried off.", "Its saddle wasn't followed down to the reactants and the products.", "The search moved inhibitors by up to 2.8 Å across the face, and the energies include that. No barrier to those moves was calculated, so the layer may block more than this shows."]}}}, "SiO₂": {"not_searched": ["The clean face's reaction O–H* + Ru(EtCp)(dmpd) → O–Ru(dmpd)* + EtCpH wasn't searched here."], "whole_molecule": {"shortest_distances_Å": {"its H to the face's Si": 3.07}, "height_of_its_Ru_above_the_undisturbed_layer's_highest_heavy_atom_Å": 1.3, "bader_charge_of_the_bound_molecule_e": 0.0, "binding_energy_eV": {"r²SCAN+rVV10": -0.81, "rev-vdW-DF2": -0.77, "optB88-vdW": -1.11, "HSE06-D3(BJ)": -0.87, "ωB97M-V": -0.92, "spread": "0.34 eV (42%)"}, "vibrations": "estimated", "desorption": {"log10_prefactor_per_second_at_250_C": 18.9, "log10_rate_constant_per_second": {"r²SCAN+rVV10": [10.6, 12.2, "at once"], "rev-vdW-DF2": [11.1, 12.6, "at once"], "optB88-vdW": [7.0, 9.3, 10.8], "HSE06-D3(BJ)": [9.9, 11.6, 12.8], "ωB97M-V": [9.2, 11.1, 12.3], "spread": [4.1, 3.3, null]}}}, "fastest_reaction_by_r²SCAN+rVV10_at_250_C": {"equation": "O–H* + Ru(EtCp)(dmpd) → O–Ru(EtCp)* + Hdmpd", "doubts": ["Some of these results are doubtful; see the notes after them."], "sort": "exchange of its dmpd with the face's O–H", "lengths_at_its_top_Å": {"O–H, parting": 1.54, "H–C, forming": 1.33, "Ru–O, forming": 3.27}, "reaction_energy_with_the_by_product_in_the_gas_eV": {"r²SCAN+rVV10": 1.5, "rev-vdW-DF2": 1.56, "optB88-vdW": 1.25, "HSE06-D3(BJ)": 1.49, "ωB97M-V": 1.31, "spread": "0.31 eV (21%)"}, "vibrations": "calculated and estimated", "log10_prefactor_per_second_at_250_C": 13.5, "notes_on_the_results": {"doubts": ["Its product is a lower form that another search met, perhaps at another place, and no path to that form was searched."]}}}}, "precursor_on_a_layer_with_one_molecule_missing": {"Ru(0001)": {"note": "These take the layer as given, though r²SCAN+rVV10 doesn't show it to stay at 150 or 250 or 350 °C.", "cell": "1.57 nm², with 152 atoms in the slab and its layer, 2×2 k-points and a cutoff of 510 eV", "not_searched": ["No further reaction was searched, since in the learned potential the precursor reacts freely with the face itself."], "whole_molecule": {"shortest_distances_Å": {"its H to the face's Ru": 2.31}, "height_of_its_Ru_above_the_undisturbed_layer's_highest_heavy_atom_Å": -0.1, "bader_charge_of_the_bound_molecule_e": -0.08, "binding_energy_eV": {"r²SCAN+rVV10": -1.38, "rev-vdW-DF2": -1.08, "optB88-vdW": -1.39, "spread": "0.31 eV (22%)"}, "vibrations": "estimated", "desorption": {"log10_prefactor_per_second_at_250_C": 18.9, "log10_rate_constant_per_second": {"r²SCAN+rVV10": [3.7, 6.7, 8.6], "rev-vdW-DF2": [7.3, 9.6, 11.0], "optB88-vdW": [3.7, 6.6, 8.5], "spread": [3.6, 3.0, 2.5]}}}, "fastest_reaction_by_r²SCAN+rVV10_at_250_C": {"equation": "Ru(EtCp)(dmpd) → C₁₄H₁₉Ru* + H*, by C–H scission", "doubts": ["Some of these results are doubtful; see the notes after them."], "sort": "scission of one of its C–H bonds", "lengths_at_its_top_Å": {"C–H, parting": 1.4}, "reaction_energy_eV": {"r²SCAN+rVV10": -1.81, "rev-vdW-DF2": -1.36, "optB88-vdW": -1.43, "spread": "0.45 eV (25%)"}, "vibrations": "estimated", "log10_prefactor_per_second_at_250_C": 12.3, "notes_on_the_results": {"doubts": ["By r²SCAN+rVV10 at 250 °C its H could return within a second, so its rate holds only if that H is carried off.", "Its saddle wasn't followed down to the reactants and the products."]}}}, "SiO₂": {"not_searched": ["The clean face's reaction O–H* + Ru(EtCp)(dmpd) → O–Ru(dmpd)* + EtCpH wasn't searched here."], "whole_molecule": {"shortest_distances_Å": {"its H to the face's O": 2.44}, "height_of_its_Ru_above_the_undisturbed_layer's_highest_heavy_atom_Å": 0.8, "bader_charge_of_the_bound_molecule_e": 0.01, "binding_energy_eV": {"r²SCAN+rVV10": -0.88, "rev-vdW-DF2": -0.8, "optB88-vdW": -1.19, "HSE06-D3(BJ)": -0.96, "ωB97M-V": -1.0, "spread": "0.39 eV (44%)"}, "vibrations": "estimated", "desorption": {"log10_prefactor_per_second_at_250_C": 18.9, "log10_rate_constant_per_second": {"r²SCAN+rVV10": [9.8, 11.6, 12.7], "rev-vdW-DF2": [10.6, 12.2, "at once"], "optB88-vdW": [6.0, 8.5, 10.2], "HSE06-D3(BJ)": [8.7, 10.7, 12.0], "ωB97M-V": [8.3, 10.3, 11.7], "spread": [4.6, 3.7, null]}}}, "notes_on_the_results": {"doubts": ["The search met a form of the layer that lies 0.30 eV below the one that it was given, and its energies count from that."]}}}, "comparison": {"about": "These are calculated steps on ideal slabs, and no forecast of whether or where a film grows, even where the methods agree. A rule that we built on such steps called 22 of 50 published cases of selective deposition rightly (44%), where always saying “no selectivity” gets 25. What follows comes from the same states as the rates above. The precursor's uptake is how often an empty site gains it for at least a second. Where the bound molecule stays that long, every collision is assumed to count, less any that a calculated saddle before that state turns back. Otherwise it's the collisions times the chance of its likeliest reaction that leaves its central atom there. It has a range where a product can fall back or carry that atom off, or where the whole molecule, if it ignored its neighbours, would fill most sites but leaves within a second, as the further step that uses that state up takes a second or no time. Where r²SCAN+rVV10 has a by-product leave within that second, its calculated exit is the further step, and gives no range. By our own criterion the inhibitor stays where a lone molecule takes the layer's form within 100 s at 100 Pa, and then can't return to the gas within a second. A form that loses an H to a metal, or an acidic one to a bare metallic nitride's N or a metal's adsorbed O (whose hop to the metal is assumed), stays instead unless it's over 0.2 eV uphill in free energy, with that H adsorbed or gone as H₂ at 0.1 Pa, and always where we lack the H's energy. The layer is then taken to be complete, unless heat removes one of its molecules, or takes one over the top of a scission on a metal (other than a β hydrogen's), within a second, which may only thin it, and the precursor then has no rate. Nor has it where a form that wouldn't last crosses such a top, or loses one of two fragments other than H, sooner than it returns to the gas. Otherwise, where no form stays the surface is taken to be clean, though a few molecules may still break there, and where only another form does, whose layer wasn't calculated, the precursor has no rate. A layer is full by our own cut-off on what a further molecule gains, and a missing molecule's site is as it was before the inhibitor came. Further bonds, cross-links and reactions of a molecule's leftover ligands are left out, and only a few sorts of loss were searched. A form that has given off a by-product is assumed not to return, though on a hydroxylated oxide it might, by taking a neighbouring OH's proton.", "the_inhibitor's_fate": {"Ru(0001)": {"note": "These leave out a possible way of decomposing, which wasn't searched.", "r²SCAN+rVV10": ["thins or decomposes", "thins or decomposes", "thins or decomposes"], "rev-vdW-DF2": ["thins or decomposes", "thins or decomposes", "thins or decomposes"], "optB88-vdW": ["thins or decomposes", "thins or decomposes", "thins or decomposes"]}, "SiO₂": {"r²SCAN+rVV10": ["stays", "stays", "stays"], "rev-vdW-DF2": ["stays", "stays", "stays"], "optB88-vdW": ["stays", "stays", "stays"], "HSE06-D3(BJ)": ["stays", "stays", "stays"], "ωB97M-V": ["stays", "stays", "stays"]}}, "log10_of_the_precursor's_uptake_on_Ru(0001)_over_that_on_SiO₂": {"without the inhibitor": {"r²SCAN+rVV10": ["0.0 to 7.8", 7.1, 5.8], "rev-vdW-DF2": ["0.1 to 9.6", 8.1, 6.6], "optB88-vdW": ["0.0 to 4.3", 4.3, 3.4], "spread": [5.3, 3.8, 3.2]}}, "at_250_C": {"the inhibitor": "By r²SCAN+rVV10, on Ru(0001) the inhibitor thins or decomposes, and on SiO₂ it stays. On Ru(0001) heat breaks up a better-held molecule of the layer in very roughly 10^-11 s (C₆H₁₇N₂Si* → CH₂* + C₅H₁₅N₂Si*, -0.6 eV), though its fragments may rejoin. What that leaves can differ from the calculated gap. On Ru(0001) H₂ removes a better-held molecule of the layer in about 10^-2 s (C₆H₁₇N₂Si* + H₂ → SiMe₂(NMe₂)₂ + H*, +0.6 eV), which may only thin it, as it's crowded. What that leaves can differ from the calculated gap. On SiO₂ one more molecule would still lower the free energy, by up to 0.5 eV, so a real layer may be denser, and may block better. On SiO₂ each of its molecules keeps a reactive group on its Si, whose further reactions are left out.", "without the inhibitor": "By r²SCAN+rVV10, on Ru(0001) the precursor binds by 3.2 eV and stays, and is assumed to be taken up at every collision, which is an upper limit, as any barrier on its way in is left out. On Ru(0001) its bound state already has a bond far longer than in the gas, and so is partly reacted. On SiO₂ the precursor is taken up by reacting (O–H* + Ru(EtCp)(dmpd) → O–Ru(EtCp)* + Hdmpd), at very roughly 10^-3 s⁻¹. On SiO₂ the top is approximate, so the rate is rough. Its calculated uptake is at least tenfold faster on Ru(0001) by all 3 methods."}}, "run_times": {"about": "Measured hours of all the calculations that this pair draws on, most of which other records share. A card is a GPU.", "programs": ["dft", "dft", "PET-MAD-S 1.6.0", "dft-python", "simple-dftd3 1.7"], "r²SCAN+rVV10": {"core_hours": 1977.41, "card_hours": 0.22}, "rev-vdW-DF2": {"core_hours": 176.11}, "optB88-vdW": {"core_hours": 186.46}, "HSE06-D3(BJ)": {"core_hours": 34.92, "card_hours": 0.21}, "ωB97M-V": {"core_hours": 83.41, "card_hours": 0.56}, "searches, and other runs": {"core_hours": 783.2, "card_hours": 0.29}}}